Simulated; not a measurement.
{"formula": "Ba2Rh2Sn3", "space_group": "C2/m", "property": "optical response and colour of a metal", "method": {"name": "r²SCAN", "program": "dft", "known_error": "In our tests on 21 metals, its reflectance near 633 nm missed the measured one by 4 percentage points in the median, but by 19 to 28 in copper, TiN and AuAl₂, and in an earlier test by 38 in VN."}, "notes": ["The spectrum is that of independent particles, without local fields or spin–orbit coupling. The free electrons' damping isn't calculated, but taken as 0.1 eV. The transitions between bands are smeared by 0.1 eV, and their lifetimes, which would smooth peaks and dips, are left out.", "A reflectance is a flat surface's at normal incidence, and the colour is that of its mirror reflection in daylight. They and ε are means over polarisations. The film is free-standing and has that mean ε, and the sunlight is AM1.5G. The sphere is far smaller than the wavelength, and a value for a range is a mean over photon energy.", "The lowest plasmon is taken as the first energy at which ε₁ rises through zero with an ε₂ under 2, or under 5 if that zero is sharp. The strongest peak of energy loss can lie far higher. Over 8 eV ε₁ often grazes zero, so the plasmon can be many eV wide, and another zero could have counted. Its energy hasn't been tested against measurement."], "structure": {"cell": {"a": 12.216, "b": 4.361, "c": 8.184, "beta": 121.31}, "sites": [["Ba", "4i", 0.3625, 0, 0.2331], ["Rh", "4i", 0.3759, 0, 0.7903], ["Sn", "2a", 0, 0, 0], ["Sn", "4i", 0.1492, 0, 0.4415]], "relaxed_in": "r²SCAN", "starting_structure": "a calculated one from the Alexandria database"}, "values": {"unscreened_plasma_energy_of_free_electrons_eV": 3.34, "least_unscreened_plasma_energy_over_polarisations_eV": 2.85, "polarisation_of_plasmon_and_onset": "in the direction in which the crystal conducts best", "lowest_plasmon_eV": 11.38, "interband_onset_eV": null, "reflectance_percent": {"450 nm": 44, "550 nm": 45, "633 nm": 46, "650 nm": 46}, "permittivity_at_633_nm": {"ε1": 2.5, "ε2": 15}, "interband_ε2": {"0.5 eV": 39, "0.75 eV": 23, "1 eV": 23, "1.25 eV": 15, "1.5 eV": 15, "2 eV": 14, "3 eV": 10, "5 eV": 7.3}, "colour_CIELAB": {"L*": 73, "a*": 0, "b*": 1, "C*": 1}, "sunlight_absorbed_by_an_opaque_piece_percent": 50, "daylight_through_a_10_nm_film_percent": 32, "width_of_hyperbolic_range_eV": 0.0, "absorption_of_a_small_sphere_in_water_um2_per_um3": {"400 to 700 nm": 19, "700 to 1350 nm": 7.6}, "mean_interband_ε2_from_800_to_2500_nm": 21}, "ground_state": {"method": "r²SCAN", "program": "dft", "energy_above_hull_meV_per_atom": 89, "magnetic_order": "none"}, "notes_on_the_results": {"notes": ["The free electrons' plasma energy is 3.34 eV (4.1 along b, 3.0 nearly perpendicular to the ab plane and 2.8 at 7° from a). The plasmon is given for light polarised in the direction in which the crystal conducts best. That polarisation's ε₁ first rises through zero at 1.31 eV, but with an ε₂ of 15 that is too damped to count as a plasmon. The lowest zero that is sharp, or has little loss, is the plasmon at 11.38 eV.", "For light polarised in the direction in which the crystal conducts best, the ε₂ of the transitions between bands is already over 1 at 0.3 eV, the lowest energy that is looked at, so no onset is given. A clear window, in which it stays under 1 just above the plasmon, is looked for only where the plasmon lies under 5 eV.", "At 633 nm, by axis, ε is 0.33 + 18i along b, 0.80 + 9.9i at 5° from a and 6.3 + 15i nearly perpendicular to the ab plane. Depending on the polarisation, the reflectance runs from 41 to 52%, a contrast of 12 points by the unrounded values.", "The absorption of a small sphere of it in water has no strong, clear peak between 0.5 and 5 eV, but rises to 58 μm² per μm³ by 5 eV. The sphere's plasmon needs ε₁ near −3.5 and a small ε₂.", "From 1.99 eV to 6.39 eV, ε₁ is negative for one polarisation and positive for another, and that is the widest of several such stretches. But to count as hyperbolic it has to be larger in size than ε₂ in both, and no such range is 0.05 eV wide. Within that stretch it comes nearest at 3.72 eV, where ε is −2.6 + 9.5i at 53° from c and 2.6 + 6.9i at 21° from a."]}, "run_times": {"this_property": ["r²SCAN single point with independent-particle optics (7 atoms, 360 k-points, 121 bands, k·p interpolation between the k-points): 79 s on 4 vCPUs (AMD EPYC)."]}}